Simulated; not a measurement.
{"series": "X–H → bare X + H on a nearby anion (X is the site's own atom), at the dangling bond that H123 leaves in a stack of SiO₂ on Si(110), and in stacks of the same bonding, by the channel's share of Ge", "what_changes": "the channel's share of Ge", "about": "These values are gathered from the members' own records, and the series may have further members that aren't given here. A pair of members is compared in the methods that have both. The methods disagree on it if two put it in opposite orders, each by more than any stated margin, and it's otherwise too close to tell if one is within that margin. Signs are counted likewise. A percentage is null where the mean size is within the margin. Agreement between methods doesn't show that they're right.", "quantities": [{"quantity": "the barrier from the start, in eV", "methods_and_checks": ["Plane-wave PAW DFT, with waves that fade out about a cutoff of 510 eV and end at 561, the one k-point (¼, ¼, ¼) and 0.01 eV of Gaussian smearing. A learned potential proposed each route, and r²SCAN and HSE06 each relaxed its ends and its elastic band, unless a member's note says otherwise. The other hybrids are single points on HSE06's path, and the other functionals on r²SCAN's. Each member has its own lowest route, so the partner atoms can differ, as well as what the series changes. A route has a start and an end. Each is this route's own local minimum, with the reactants or the products side by side, and their lowest form can lie well under it. Against 10 measured activation energies of H₂'s reaction with dangling bonds and of the H's loss, with zero-point terms, HSE06 was 0.35 eV off on average (16% of their size). That missed our marks, but beat predicting no change between like cases. The others' mean misses were: HISS 0.36 eV (17%), r²SCAN 0.39 eV (18%). At the Si and Ge of a channel, its barriers counted from H₂ in the gas were on average 0.33 eV too low (21%), and its energies to free an H atom 0.48 eV too high (18%). Some of the measured barriers count from H₂ dissolved in the oxide, which could move that first error by 0.1 eV (6%) either way. Those are all in Si, SiGe, SiC or SiO₂, and no other material's, passivant's or step's energy was checked."], "members": [{"member": "0%: a dangling bond on Si, backed by two O and one Si, with Si", "HSE06": 3.44, "HISS": 3.75, "r²SCAN": 3.41, "RPBE": 3.13}, {"member": "25%: a dangling bond on Si, backed by two O and one Si, with Si₀.₇₅Ge₀.₂₅", "HSE06": 3.43, "HISS": 3.74, "r²SCAN": 3.39, "RPBE": 3.11}], "agreement": {"margin": 0.05, "all methods": {"on_each_member's_sign": {"agree": 2, "disagree": 0}, "on_each_pair's_order": {"agree": 0, "disagree": 0, "too_close_to_tell": 1}}, "HISS against HSE06": {"on_each_member's_sign": {"agree": 2, "disagree": 0}, "on_each_pair's_order": {"agree": 0, "disagree": 0, "too_close_to_tell": 1}, "mean_difference": 0.31, "mean_absolute_difference_as_percent_of_the_mean_size": 9.0, "mean_absolute_difference_in_changes_between_members_as_percent_of_their_mean_size": null}, "r²SCAN against HSE06": {"on_each_member's_sign": {"agree": 2, "disagree": 0}, "on_each_pair's_order": {"agree": 0, "disagree": 0, "too_close_to_tell": 1}, "mean_difference": -0.035, "mean_absolute_difference_as_percent_of_the_mean_size": 1.0, "mean_absolute_difference_in_changes_between_members_as_percent_of_their_mean_size": null}, "RPBE against HSE06": {"on_each_member's_sign": {"agree": 2, "disagree": 0}, "on_each_pair's_order": {"agree": 0, "disagree": 0, "too_close_to_tell": 1}, "mean_difference": -0.315, "mean_absolute_difference_as_percent_of_the_mean_size": 9.2, "mean_absolute_difference_in_changes_between_members_as_percent_of_their_mean_size": null}}}, {"quantity": "the reverse barrier, in eV", "methods_and_checks": ["Plane-wave PAW DFT, with waves that fade out about a cutoff of 510 eV and end at 561, the one k-point (¼, ¼, ¼) and 0.01 eV of Gaussian smearing. A learned potential proposed each route, and r²SCAN and HSE06 each relaxed its ends and its elastic band, unless a member's note says otherwise. The other hybrids are single points on HSE06's path, and the other functionals on r²SCAN's. Each member has its own lowest route, so the partner atoms can differ, as well as what the series changes. A route has a start and an end. Each is this route's own local minimum, with the reactants or the products side by side, and their lowest form can lie well under it. Against 10 measured activation energies of H₂'s reaction with dangling bonds and of the H's loss, with zero-point terms, HSE06 was 0.35 eV off on average (16% of their size). That missed our marks, but beat predicting no change between like cases. The others' mean misses were: HISS 0.36 eV (17%), r²SCAN 0.39 eV (18%). At the Si and Ge of a channel, its barriers counted from H₂ in the gas were on average 0.33 eV too low (21%), and its energies to free an H atom 0.48 eV too high (18%). Some of the measured barriers count from H₂ dissolved in the oxide, which could move that first error by 0.1 eV (6%) either way. Those are all in Si, SiGe, SiC or SiO₂, and no other material's, passivant's or step's energy was checked."], "members": [{"member": "0%: a dangling bond on Si, backed by two O and one Si, with Si", "HSE06": 0.93, "HISS": 1.0, "r²SCAN": 0.82, "RPBE": 0.85}, {"member": "25%: a dangling bond on Si, backed by two O and one Si, with Si₀.₇₅Ge₀.₂₅", "HSE06": 0.95, "HISS": 1.01, "r²SCAN": 0.84, "RPBE": 0.87}], "agreement": {"margin": 0.05, "all methods": {"on_each_member's_sign": {"agree": 2, "disagree": 0}, "on_each_pair's_order": {"agree": 0, "disagree": 0, "too_close_to_tell": 1}}, "HISS against HSE06": {"on_each_member's_sign": {"agree": 2, "disagree": 0}, "on_each_pair's_order": {"agree": 0, "disagree": 0, "too_close_to_tell": 1}, "mean_difference": 0.065, "mean_absolute_difference_as_percent_of_the_mean_size": 6.9, "mean_absolute_difference_in_changes_between_members_as_percent_of_their_mean_size": null}, "r²SCAN against HSE06": {"on_each_member's_sign": {"agree": 2, "disagree": 0}, "on_each_pair's_order": {"agree": 0, "disagree": 0, "too_close_to_tell": 1}, "mean_difference": -0.11, "mean_absolute_difference_as_percent_of_the_mean_size": 11.7, "mean_absolute_difference_in_changes_between_members_as_percent_of_their_mean_size": null}, "RPBE against HSE06": {"on_each_member's_sign": {"agree": 2, "disagree": 0}, "on_each_pair's_order": {"agree": 0, "disagree": 0, "too_close_to_tell": 1}, "mean_difference": -0.08, "mean_absolute_difference_as_percent_of_the_mean_size": 8.5, "mean_absolute_difference_in_changes_between_members_as_percent_of_their_mean_size": null}}}, {"quantity": "the reaction energy, in eV", "methods_and_checks": ["Plane-wave PAW DFT, with waves that fade out about a cutoff of 510 eV and end at 561, the one k-point (¼, ¼, ¼) and 0.01 eV of Gaussian smearing. A learned potential proposed each route, and r²SCAN and HSE06 each relaxed its ends and its elastic band, unless a member's note says otherwise. The other hybrids are single points on HSE06's path, and the other functionals on r²SCAN's. Each member has its own lowest route, so the partner atoms can differ, as well as what the series changes. A route has a start and an end. Each is this route's own local minimum, with the reactants or the products side by side, and their lowest form can lie well under it. Against 10 measured activation energies of H₂'s reaction with dangling bonds and of the H's loss, with zero-point terms, HSE06 was 0.35 eV off on average (16% of their size). That missed our marks, but beat predicting no change between like cases. The others' mean misses were: HISS 0.36 eV (17%), r²SCAN 0.39 eV (18%). At the Si and Ge of a channel, its barriers counted from H₂ in the gas were on average 0.33 eV too low (21%), and its energies to free an H atom 0.48 eV too high (18%). Some of the measured barriers count from H₂ dissolved in the oxide, which could move that first error by 0.1 eV (6%) either way. Those are all in Si, SiGe, SiC or SiO₂, and no other material's, passivant's or step's energy was checked."], "members": [{"member": "0%: a dangling bond on Si, backed by two O and one Si, with Si", "HSE06": 2.51, "HISS": 2.74, "r²SCAN": 2.58, "RPBE": 2.27}, {"member": "25%: a dangling bond on Si, backed by two O and one Si, with Si₀.₇₅Ge₀.₂₅", "HSE06": 2.48, "HISS": 2.72, "r²SCAN": 2.56, "RPBE": 2.24}], "agreement": {"margin": 0.05, "all methods": {"on_each_member's_sign": {"agree": 2, "disagree": 0}, "on_each_pair's_order": {"agree": 0, "disagree": 0, "too_close_to_tell": 1}}, "HISS against HSE06": {"on_each_member's_sign": {"agree": 2, "disagree": 0}, "on_each_pair's_order": {"agree": 0, "disagree": 0, "too_close_to_tell": 1}, "mean_difference": 0.235, "mean_absolute_difference_as_percent_of_the_mean_size": 9.4, "mean_absolute_difference_in_changes_between_members_as_percent_of_their_mean_size": null}, "r²SCAN against HSE06": {"on_each_member's_sign": {"agree": 2, "disagree": 0}, "on_each_pair's_order": {"agree": 0, "disagree": 0, "too_close_to_tell": 1}, "mean_difference": 0.075, "mean_absolute_difference_as_percent_of_the_mean_size": 3.0, "mean_absolute_difference_in_changes_between_members_as_percent_of_their_mean_size": null}, "RPBE against HSE06": {"on_each_member's_sign": {"agree": 2, "disagree": 0}, "on_each_pair's_order": {"agree": 0, "disagree": 0, "too_close_to_tell": 1}, "mean_difference": -0.24, "mean_absolute_difference_as_percent_of_the_mean_size": 9.6, "mean_absolute_difference_in_changes_between_members_as_percent_of_their_mean_size": null}}}, {"quantity": "the top's height over the separated reactants, with the site neutral, any molecule in the gas and any carrier at the band edge of the material that each member names, in eV", "methods_and_checks": ["Plane-wave PAW DFT, with waves that fade out about a cutoff of 510 eV and end at 561, the one k-point (¼, ¼, ¼) and 0.01 eV of Gaussian smearing. A learned potential proposed each route, and r²SCAN and HSE06 each relaxed its ends and its elastic band, unless a member's note says otherwise. The other hybrids are single points on HSE06's path, and the other functionals on r²SCAN's. Each member has its own lowest route, so the partner atoms can differ, as well as what the series changes. A route has a start and an end. Each is this route's own local minimum, with the reactants or the products side by side, and their lowest form can lie well under it. Against 10 measured activation energies of H₂'s reaction with dangling bonds and of the H's loss, with zero-point terms, HSE06 was 0.35 eV off on average (16% of their size). That missed our marks, but beat predicting no change between like cases. The others' mean misses were: HISS 0.36 eV (17%), r²SCAN 0.39 eV (18%). At the Si and Ge of a channel, its barriers counted from H₂ in the gas were on average 0.33 eV too low (21%), and its energies to free an H atom 0.48 eV too high (18%). Some of the measured barriers count from H₂ dissolved in the oxide, which could move that first error by 0.1 eV (6%) either way. Those are all in Si, SiGe, SiC or SiO₂, and no other material's, passivant's or step's energy was checked."], "members": [{"member": "0%: a dangling bond on Si, backed by two O and one Si, with Si", "HSE06": 3.44, "HISS": 3.75, "r²SCAN": 3.41, "RPBE": 3.13}, {"member": "25%: a dangling bond on Si, backed by two O and one Si, with Si₀.₇₅Ge₀.₂₅", "HSE06": 3.43, "HISS": 3.74, "r²SCAN": 3.39, "RPBE": 3.11}], "agreement": {"margin": 0.05, "all methods": {"on_each_member's_sign": {"agree": 2, "disagree": 0}, "on_each_pair's_order": {"agree": 0, "disagree": 0, "too_close_to_tell": 1}}, "HISS against HSE06": {"on_each_member's_sign": {"agree": 2, "disagree": 0}, "on_each_pair's_order": {"agree": 0, "disagree": 0, "too_close_to_tell": 1}, "mean_difference": 0.31, "mean_absolute_difference_as_percent_of_the_mean_size": 9.0, "mean_absolute_difference_in_changes_between_members_as_percent_of_their_mean_size": null}, "r²SCAN against HSE06": {"on_each_member's_sign": {"agree": 2, "disagree": 0}, "on_each_pair's_order": {"agree": 0, "disagree": 0, "too_close_to_tell": 1}, "mean_difference": -0.035, "mean_absolute_difference_as_percent_of_the_mean_size": 1.0, "mean_absolute_difference_in_changes_between_members_as_percent_of_their_mean_size": null}, "RPBE against HSE06": {"on_each_member's_sign": {"agree": 2, "disagree": 0}, "on_each_pair's_order": {"agree": 0, "disagree": 0, "too_close_to_tell": 1}, "mean_difference": -0.315, "mean_absolute_difference_as_percent_of_the_mean_size": 9.2, "mean_absolute_difference_in_changes_between_members_as_percent_of_their_mean_size": null}}}]}